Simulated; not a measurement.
{"formula": "V2Co3Si", "space_group": "P6_3/mmc", "property": "altermagnetism and spin splitting", "method": {"name": "r²SCAN", "program": "dft", "known_error": "Its classing of a given order agreed with a second analysis for all 137 antiferromagnets in our tests, so it is as sure as the calculated order and structure."}, "notes": ["In the calculated order, spins are parallel out to 2.63 Å, and opposed in all of the Co–V pairs at 2.71 Å and in none of the V–V pairs at 2.72 Å. The real crystal's pattern can be another.", "The remaining notes are on the crystal's structure and ground state.", "r²SCAN puts the magnetic metals Cr, Fe and Co too low in energy beside many of their compounds, so one that has been made can seem unstable, most of all where that element is among its competing phases.", "r²SCAN can give a metal moments that are too large, or that the real one lacks, and can choose the wrong order."], "values": {"is_altermagnet": false, "largest_spin_moment_within_a_sphere_μB": 1.45, "best_other_order_less_best_altermagnet_meV_per_magnetic_atom": -56}, "structure": {"cell": {"a": 4.695, "c": 7.283}, "sites": [["V", "4f", "1/3", "2/3", 0.0634], ["Co", "6h", 0.8281, 0.6562, 0.25], ["Si", "2a", 0, 0, 0]], "relaxed_in": "r²SCAN", "starting_structure": "a calculated one from the Alexandria database"}, "ground_state": {"method": "r²SCAN", "program": "dft", "energy_above_hull_meV_per_atom": 71, "magnetic_order": "antiferromagnetic"}, "notes_on_the_results": {"notes": ["It isn't an altermagnet, since an inversion takes one spin's atoms to the other's, which makes the two spins' bands the same at every k-point. Of the orders that were searched, the best altermagnet lies 56 meV per V or Co atom higher. That compares the best order of each sort on the structure and k-points of the search's rougher runs, and so leaves out what each gains by relaxing."]}}